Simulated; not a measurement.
{"formula": "Y3Ni6Ga2", "space_group": "Im-3m", "property": "orbital make-up of the electronic states", "method": {"name": "r²SCAN, with Löwdin's projections of the states", "program": "our DFT code", "known_error": "In our tests on 61 crystals, our DFT code and VASP agreed within 0.05 eV on a centre and 1 point on a share nine times in ten, but another choice of orbitals often changes a share by 10 to 60% of itself, and typically moves a centre by 0.1 eV, or by 0.3 for an early metal's d and 0.7 for a metal's p."}, "notes": ["Our DFT code projects the states on free atoms' orbitals, made orthogonal by Löwdin's method, and our own script averages over energy, so counts and shares are approximate.", "A shell's centre is the mean energy of the middle 80% of its filled states, over all its element's atoms, and its marks are the means around their 10% and 90% points. Its count includes its share of the bonds, so a formally empty shell has one too.", "Energies are from the Fermi level, and states are counted down to −12 eV, or −17 for Y 4d, Ga 4s and Ga 4p. A shell may have gaps between its marks, so its centre is a mean and needn't be a level. Weight in a distant band can pull a mark far out, and the centre too.", "Densities of states are of both spins, and are converged to about 5%, except beside narrow peaks and in dips. Those at the Fermi level are averaged over about 0.1 eV, so beside a steep edge they take in its tail.", "The rest of the states lies in shells that aren't named, such as most elements' outer s, or in no orbital, as between the atoms. Most metals' empty p shells aren't projected on, so their neighbours' counts and shares take in part of that weight.", "The d shell of Y is wide enough to take in part of the neighbours' states, so its weight in the filled states and at the Fermi level can be too high."], "structure": {"cell": {"a": 8.85}, "sites": [["Y", "12e", 0.2929, 0, 0], ["Ni", "24h", 0, 0.3349, 0.3349], ["Ga", "8c", 0.25, 0.25, 0.25]], "relaxed_in": "r²SCAN", "starting_structure": "a calculated one from the Materials Project"}, "values": {"filled_shells": {"Y 4d": {"electrons_per_atom": 2.2, "centre_eV": -2.41, "lower_mark_eV": -5.6, "upper_mark_eV": -0.4}, "Ni 3d": {"electrons_per_atom": 8.9, "centre_eV": -1.97, "lower_mark_eV": -3.2, "upper_mark_eV": -0.9}, "Ga 4s": {"electrons_per_atom": 1.2, "centre_eV": -7.32, "lower_mark_eV": -8.6, "upper_mark_eV": -3.1}, "Ga 4p": {"electrons_per_atom": 2.5, "centre_eV": -3.25, "lower_mark_eV": -5.3, "upper_mark_eV": -0.7}}, "states_at_the_fermi_level_per_eV_per_atom": 0.64, "mean_states_per_eV_per_atom_in_ranges_from_the_fermi_level": {"−1.5 to 0 eV": 1.32, "−0.3 to 0 eV": 0.6, "0 to 0.3 eV": 0.55, "0 to 1.5 eV": 0.57}, "shares_at_the_fermi_level_percent": {"Ni 3d": 37, "Y 4d": 30, "Ga 4p": 18, "Ga 4s": 1, "the rest": 13}, "states_at_the_fermi_level_per_eV_per_atom_of_its_element": {"Y 4d": 0.71, "Ni 3d": 0.44, "Ga 4s": 0.034, "Ga 4p": 0.64}}, "ground_state": {"method": "r²SCAN", "program": "our DFT code", "energy_above_hull_meV_per_atom": 0, "magnetic_order": "none"}, "notes_on_the_results": {"notes": ["Within 1.5 eV of the Fermi level the density of states, per eV and atom and averaged over about 0.1 eV, is highest (3.00) at −1.20 eV. It stays above half of that from −2.78 to −0.88 eV, which reaches beyond those 1.5 eV. Within 1.5 eV of the Fermi level it is lowest (0.17) at +1.05 eV."]}, "run_times": {"this_property": ["Our DFT code, r²SCAN single point with density of states (22 atoms, 6×6×6 k-mesh, 11×11×11 k-mesh for the density of states): 34 s on 16 vCPUs (AMD EPYC)."]}}